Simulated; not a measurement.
{"molecule": "PdCp(allyl)", "what": "The cross section and rate for the ionisation of (allyl)(cyclopentadienyl)palladium by electrons, with its polarisability, in the gas", "formula": "C8H10Pd", "ligands": {"Cp": "cyclopentadienyl", "allyl": "allyl"}, "about": "Each species is calculated as one molecule in vacuum, in its lowest form found. Molecules are chosen to fill series, and some have never been made.", "series": ["The ions of MCp(allyl), in the gas", "The ions of Pd(allyl)X, in the gas", "The ions of PdCpX, in the gas", "The ions of PdCp₂₋ₙ(allyl)ₙ, in the gas"], "method": {"structure": "The lowest form found of the neutral, a singlet, from starts that the learned potential OrbMol-v2 proposed. It was relaxed in ωB97X-D3(BJ), in PySCF.", "cross_section": "The binary-encounter-Bethe (BEB) model of Kim and Rudd (Phys. Rev. A 50, 3954), a formula with no fitted constant, on the binding and kinetic energies of Hartree–Fock orbitals from PySCF 2.15.1. Those are in def2-TZVP. The level with the largest share (96%) of the orbital that ωB97X-D3(BJ)'s ion lacks is moved to ωB97M-V's vertical ionisation energy, as is any that lies above that, and the others keep Hartree–Fock's energies, which are often too deep. The rates depend strongly on those levels, so they're rougher than the peak. It's the total over all the ions that a collision gives, but leaves out excitation followed by autoionisation. Orbitals of like energies are listed together. Atoms beyond Ne have that basis uncontracted, and SBKJC core potentials, after Huo and Kim (Chem. Phys. Lett. 319, 576). Ionisation from those cores is left out.", "on_G₀W₀'s_levels": "The same sum, on ωB97X-D3(BJ)'s orbitals in that basis, with their binding energies from PySCF's G₀W₀ (density-fitted, by analytic continuation), and with no level moved. Each estimates a band of the photoelectron spectrum, without spin–orbit coupling, though beyond about 20 eV a real band often breaks up into satellites. Levels that DFT puts deeper than 40 eV only keep DFT's energies, and are marked so. A level's make-up is Löwdin's, in the free atoms' orbitals.", "dipole_and_polarisability": "ωB97M-V without its VV10 term, in PySCF, with all electrons in x2c-TZVPPall and diffuse functions. The polarisability is the electronic part alone, from the dipole in small static fields."}, "checks_against_measurements": ["On 1 measured peak cross section of a transition metal's compound, BEB on Hartree–Fock's levels is off by 0.30 Å² (2.0%), but that is too few to judge. BEB on G₀W₀'s levels is off by 9.7%.", "The rates, and the cross sections away from the peak, aren't checked.", "On 23 measured first photoelectron bands of transition metals' compounds (mostly closed shells), G₀W₀ is off by a mean of 0.25 eV (2.6%) and at most 0.7 eV, which passes the limit of 5% that was set beforehand. Their deeper levels aren't checked.", "On 16 measured polarisabilities (of hydrides, halides, three metallocenes and OsO4), ωB97M-V is off by a mean of 0.31 Å³ (3.6%), which passes the limit of 6% that was set beforehand, as do its trends. It had no case like this one, so this counts as unchecked."], "vertical_ionisation_energy_eV": {"ωB97M-V": 7.17, "PBE0-D3(BJ)": 7.06, "r²SCAN-D4": 6.97, "B2GP-PLYP-D3(BJ)": 7.11, "CCSD(T)": 7.24}, "Hartree–Fock_orbitals_[binding_eV,kinetic_eV,electrons]": [[7.4, 38.8, 2, "moved to the ionisation energy"], [8.0, 28.4, 2], [10.8, 58.0, 2], [11.4, 51.2, 2], [12.0, 80.9, 2], [12.2, 54.0, 2], [12.3, 66.7, 2], [12.6, 69.3, 2], [14.1, 37.2, 4], [14.3, 30.8, 2], [14.7, 34.0, 4], [15.0, 33.7, 2], [15.6, 36.1, 2], [16.4, 32.6, 2], [18.2, 29.3, 2], [19.1, 27.6, 2], [19.8, 35.6, 4], [21.1, 33.1, 2], [25.1, 38.3, 2], [25.8, 41.1, 4], [29.7, 40.0, 2], [31.5, 37.9, 2], [69.2, 70.4, 6], [108.6, 44.8, 2], [305.7, 435.9, 16]], "BEB_cross_section_Å²": {"8 eV": 0.211, "10 eV": 1.22, "12 eV": 2.26, "15 eV": 4.5, "20 eV": 9.17, "30 eV": 16.3, "50 eV": 22.3, "70 eV": 23.6, "100 eV": 23.1, "200 eV": 18.6, "500 eV": 11.0, "1000 eV": 6.73}, "its_peak": {"eV": 76, "Å²": 23.7}, "BEB_rate_coefficient_for_Maxwellian_electrons_m³_per_s": {"kT = 2 eV": {"value": 1.4e-15, "with_the_methods'_highest_and_lowest_ionisation_energies": [1.3e-15, 1.5e-15]}, "kT = 3 eV": {"value": 7.6e-15, "with_the_methods'_highest_and_lowest_ionisation_energies": [7.4e-15, 7.9e-15]}, "kT = 5 eV": {"value": 3.8e-14, "with_the_methods'_highest_and_lowest_ionisation_energies": [3.8e-14, 3.9e-14]}, "kT = 10 eV": {"value": 1.7e-13, "with_the_methods'_highest_and_lowest_ionisation_energies": [1.7e-13, 1.7e-13]}}, "on_G₀W₀'s_levels": {"G₀W₀_levels_[binding_eV,kinetic_eV,electrons,make-up]": [[7.1, 46.7, 2, "76% C 2p, 21% Pd 4d"], [8.1, 30.7, 2, "96% C 2p"], [9.0, 70.3, 2, "76% Pd 4d, 20% C 2p"], [9.3, 80.6, 2, "93% Pd 4d"], [9.8, 77.5, 2, "88% Pd 4d"], [10.3, 61.9, 2, "60% Pd 4d, 35% C 2p"], [10.9, 53.8, 2, "50% C 2p, 44% Pd 4d"], [11.3, 35.0, 2, "77% C 2p"], [12.7, 37.3, 4, "78% C 2p"], [13.1, 29.0, 2, "76% C 2p"], [13.4, 35.9, 4, "63% C 2p, 28% H 1s"], [13.6, 34.8, 2, "68% C 2p, 25% H 1s"], [14.0, 32.6, 2, "67% C 2p"], [14.9, 32.6, 2, "68% C 2p, 24% H 1s"], [16.5, 29.2, 2, "61% C 2p, 27% H 1s"], [17.2, 27.3, 2, "53% C 2p, 29% H 1s"], [17.6, 36.5, 4, "48% C 2p, 25% C 2s"], [18.8, 33.7, 2, "35% C 2p, 32% H 1s"], [22.0, 41.1, 6, "53% C 2s, 27% C 2p"], [25.4, 40.8, 2, "66% C 2s"], [26.5, 38.4, 2, "62% C 2s, 25% C 2p"], [60.6, 70.9, 6, "99% Pd 4p", "DFT's"], [95.9, 45.4, 2, "97% Pd 4s", "DFT's"], [279.8, 435.5, 16, "99% C 1s", "DFT's"]], "BEB_cross_section_Å²": {"8 eV": 0.192, "10 eV": 1.26, "12 eV": 2.89, "15 eV": 6.16, "20 eV": 12.0, "30 eV": 20.2, "50 eV": 26.7, "70 eV": 27.9, "100 eV": 27.0, "200 eV": 21.5, "500 eV": 12.7, "1000 eV": 7.68}, "its_peak": {"eV": 72, "Å²": 27.9}, "BEB_rate_coefficient_for_Maxwellian_electrons_m³_per_s": {"kT = 2 eV": 1.6e-15, "kT = 3 eV": 9.4e-15, "kT = 5 eV": 4.8e-14, "kT = 10 eV": 2.2e-13}, "agreement": "Its first level, at 7.14 eV, is within 1% of ωB97M-V's vertical ionisation energy. Its peak is 18% above that on Hartree–Fock's levels, and its rate at kT = 3 eV is 25% above theirs."}, "in_ωB97M-V": {"dipole_moment_D": 1.45, "mean_polarisability_Å³": 18.9}, "atoms_in_ωB97X-D3(BJ)_Å": "Pd 0.000 0.000 0.000; C -2.081 -0.310 -0.868; C -1.772 -1.627 -0.355; C -0.647 -2.100 -1.039; C -0.244 -1.083 -1.987; C -1.201 -0.030 -1.952; H -2.933 0.300 -0.565; H -2.304 -2.134 0.450; H -0.134 -3.047 -0.870; H 0.574 -1.177 -2.701; H -1.221 0.851 -2.593; C 1.999 0.515 0.453; C 1.194 0.500 1.623; C 0.053 1.345 1.629; H 2.179 1.459 -0.071; H 2.776 -0.245 0.334; H 1.304 -0.297 2.367; H 0.112 2.342 1.179; H -0.686 1.232 2.427", "run_times": ["ωB97X-D3(BJ) relaxations of a neutral species, with its vibrations, and its single points in four functionals and with spin–orbit coupling, and its ions at that structure, its Hartree–Fock orbitals and its dipole in small fields, in PySCF (19 atoms): 942 s on 8 vCPUs (AMD EPYC).", "ωB97X-D3(BJ) single points of a neutral and its cation, with the neutral's Hartree–Fock orbitals and G0W0 levels, in PySCF (19 atoms): 216 s on 8 vCPUs (AMD EPYC)."]}